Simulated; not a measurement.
{"formula": "BaVTeO6", "space_group": "P-31c", "property": "lattice thermal conductivity", "of": {"temperature_K": 600}, "method": {"name": "the phonons' Boltzmann equation with three-phonon, four-phonon and isotope scattering but none by spins, and wave-like tunnelling between branches, on forces from r²SCAN", "program": "The DFT code, phono3py 4.13 and FourPhonon 1.3, with our own scripts for the force constants", "known_error": "In our test of r²SCAN near 300 K on 7 crystals with such strongly damped phonons, it was typically a factor of 1.4 from the measured value, and mostly too low. None of those was a metal or a magnet, or held hydrogen."}, "notes": ["The crystal is taken as perfectly ordered, and any mixing of its elements on one kind of site, as in a solid solution, would usually lower the conductivity, and greatly if their masses differ widely.", "The conductivity is a mean over directions, for the perfect lattice as it is at 0 K, whether or not that survives to this temperature.", "The force constants were fitted to the forces in 40 randomly displaced supercells, with Born charges found by perturbation theory with PBEsol+U, on the crystal as relaxed in that, with a U of 2.4 eV on V.", "The strongest bonds set the cubic forces' share, which says little of a loosely held atom.", "The carriers' medians are weighted by the heat that each mode carries, and that of the free path needn't be the product of the other two. These medians follow whichever modes still carry the heat, so more scattering can raise them.", "Branches are counted from the lowest at each wavevector.", "The phonons' mesh has 405 wavevectors, and a listed mode's share of the heat is that of all its equivalent wavevectors together. The modes nearest Γ also stand for the longer waves that the mesh misses, so their shares, and those of the lowest frequencies, depend on the mesh.", "Tunnelling between branches is in the conductivity, and is left out of the shares of the heat and of the medians.", "The heat capacity and the diffusivity too are the vibrations' alone.", "Wavevectors q are in the reciprocal axes of the conventional cell.", "The values leave out spin–orbit coupling.", "The remaining notes are on the crystal's structure and ground state.", "r²SCAN can choose the wrong magnetic order, or give one to a crystal that really has none."], "caution": "Some of these results are doubtful; see the notes after them.", "structure": {"cell": {"a": 5.203, "c": 11.444}, "sites": [["Ba", "2b", 0, 0, 0], ["V", "2c", "1/3", "2/3", 0.25], ["Te", "2d", "2/3", "1/3", 0.25], ["O", "12i", -0.0002, 0.3983, 0.654]], "relaxed_in": "r²SCAN", "starting_structure": "a calculated one from the Alexandria database"}, "values": {"conductivity_W_per_m_K": 2.1, "conductivity_by_axis_W_per_m_K": {"a": 2.5, "b": 2.5, "c": 1.4}, "isotopically_pure_conductivity_W_per_m_K": 2.1, "conductivity_in_100_nm_grains_W_per_m_K": 1.9, "conductivity_by_axis_within_one_100_nm_grain_W_per_m_K": {"a": 2.2, "b": 2.2, "c": 1.1}, "frequency_below_which_heat_is_carried_in_100_nm_grains_cm-1": {"50%": 60, "90%": 302}, "percent_of_heat_by_the_lowest_three_branches_in_100_nm_grains": 47, "lattice_thermal_diffusivity_mm2_per_s": 0.82, "isochoric_heat_capacity_MJ_per_m3_K": 2.56, "heat_carriers": {"median_free_path_nm": 7.9, "median_speed_km_per_s": 2.6, "median_lifetime_ps": 3.5, "percent_of_heat_capacity_that_carries_half_the_heat": 1.5}, "frequency_below_which_heat_is_carried_cm-1": {"50%": 56, "90%": 223}, "percent_of_heat_by_frequency_cm-1": {"0 to 50": 29, "50 to 100": 48, "100 to 150": 8, "150 to 200": 5, "200 to 250": 1, "250 to 300": 0, "300 to 350": 2, "350 to 400": 1, "400 to 450": 1, "over 450": 5}, "percent_of_heat_by_branch": {"1": 18, "2": 14, "3": 19, "4": 12, "5": 7, "6": 3, "7 to 54": 26}, "modes_that_carry_the_most_heat": [{"branch": 3, "at": "q = (1/9, 0, 0)", "equivalent_wavevectors": 6, "frequency_cm-1": 52, "speed_km_per_s": 5.7, "lifetime_ps": 7.4, "percent_of_heat": 6.7}, {"branch": 4, "at": "q = (1/9, 0, 1/5)", "equivalent_wavevectors": 12, "frequency_cm-1": 56, "speed_km_per_s": 5.3, "lifetime_ps": 5.2, "percent_of_heat": 6.5}, {"branch": 3, "at": "q = (0, 0, 1/5)", "equivalent_wavevectors": 2, "frequency_cm-1": 27, "speed_km_per_s": 4.5, "lifetime_ps": 35, "percent_of_heat": 4.7}, {"branch": 1, "at": "q = (1/9, 0, 1/5)", "equivalent_wavevectors": 12, "frequency_cm-1": 26, "speed_km_per_s": 3.1, "lifetime_ps": 11, "percent_of_heat": 4.4}, {"branch": 2, "at": "q = (1/9, 0, 1/5)", "equivalent_wavevectors": 12, "frequency_cm-1": 30, "speed_km_per_s": 3.3, "lifetime_ps": 8.2, "percent_of_heat": 4.0}, {"branch": 2, "at": "q = (1/9, 0, 0)", "equivalent_wavevectors": 6, "frequency_cm-1": 29, "speed_km_per_s": 3.4, "lifetime_ps": 5.8, "percent_of_heat": 1.9}, {"branch": 1, "at": "q = (1/9, 0, 2/5)", "equivalent_wavevectors": 12, "frequency_cm-1": 35, "speed_km_per_s": 3.1, "lifetime_ps": 5.8, "percent_of_heat": 1.9}, {"branch": 5, "at": "q = (1/9, 0, 2/5)", "equivalent_wavevectors": 12, "frequency_cm-1": 66, "speed_km_per_s": 4.1, "lifetime_ps": 2.7, "percent_of_heat": 1.6}], "heat_capacity_weighted_anharmonic_linewidth_percent_of_frequency": 5.4, "cubic_forces_at_classical_thermal_displacements_percent_of_harmonic": 20, "four_phonon_percent_of_heat_carrying_phonons_scattering": 11, "tunnelling_percent_of_conductivity": 23}, "ground_state": {"method": "r²SCAN", "program": "dft", "energy_above_hull_meV_per_atom": 55, "magnetic_order": "antiferromagnetic"}, "notes_on_the_results": {"notes": ["The forces are those of the antiferromagnetic state that was calculated, at 0 K. Its spins then have less symmetry than the crystal, so the fit averages the force constants over their domains, and misses the harmonic forces by 1.5%. Heat that the spins carry is left out, and so is their scattering of phonons. That scattering would lower the lattice's part, above all where the spins are disordered. In our test at 300 K, MnF₂, MnO and MnTe, and NiO and Fe₂O₃ with a U, came out at 0.7 to 1.4 times their measured conductivities, but Cr₂O₃ at 3.4 times.", "The conductivity would be 10% higher without four-phonon scattering, and unchanged in the relaxation-time approximation.", "Our own correction for the longest sound waves, which phono3py's mesh samples poorly, gives 9% of the conductivity.", "The grains' walls are taken to scatter every phonon. The conductivity in grains includes 0.49 W/(m K) of tunnelling, which was calculated again with the walls' scattering added to the modes' widths. The values by axis within one grain include tunnelling.", "Tunnelling isn't calculated again for the mean values without four-phonon scattering and with one isotope of each element, but is held at 0.49 W/(m K).", "By the fitted force constants, the lowest optical mode at Γ is 59 cm⁻¹, moving the atoms mostly perpendicular to c, with 47% of its kinetic energy on Te, 35% on O and 18% on V; and the lowest mode of the waves that double the cell, at A, is 35 cm⁻¹, moving the atoms mostly perpendicular to c, with 32% of its kinetic energy on Te, 31% on Ba, 24% on O and 13% on V. Under 40 cm⁻¹ the fit can be off by tens of cm⁻¹, and can hide a weak instability. A mode can be low because its atoms are heavy, so these shares needn't show which atom is held most loosely.", "At 600 K its phonons are strongly damped. Heat then also shifts their frequencies, which is left out, and can change the value by a third or more.", "A separate calculation of its harmonic spectrum, by frozen waves, found no imaginary mode at its own wavevectors.", "The remaining notes are on the crystal's structure and ground state.", "Without a U, the gap in r²SCAN of a compound with moments on an open d shell can be several times too narrow."]}, "run_times": {"this_property": ["Drawing of randomly displaced supercells: 4 s on 4 vCPUs (AMD EPYC).", "r²SCAN single point, 44 runs (spin-polarised): from 81 s (108 atoms, 2×2×2 k-mesh) to 5.7 min (180 atoms, 2×2×2 k-mesh) on 16 vCPUs (AMD EPYC), summing to 1.7 h.", "PBEsol+U single point, 3 runs (36 atoms, spin-polarised): from 13 s (24 k-points) to 21 s (72 k-points) on 16 vCPUs (AMD EPYC), summing to 49 s.", "PBEsol+U search for the lowest filling of the orbitals (36 atoms, 6 k-points, spin-polarised, light settings): 92 s on 4 vCPUs (AMD EPYC).", "PBEsol+U relaxation (36 atoms, 24 k-points, spin-polarised, 6 steps): 23 s on 16 vCPUs (AMD EPYC).", "PBEsol+U single point with band energies, 2 runs (36 atoms, 72 k-points, spin-polarised): 35 s (bands at 33 k-points) and 42 s (bands at 54 k-points) on 16 vCPUs (AMD EPYC).", "PBEsol+U DFPT permittivity and Born charges with their ground state (36 atoms, 36 k-points, further k-points of its own for the field's response, spin-polarised): 2.1 min on 16 vCPUs (AMD EPYC).", "phono3py and FourPhonon, phonon Boltzmann transport with three-phonon scattering and randomly sampled four-phonon processes, after a fit of force constants to given forces (18 atoms, 405 three-phonon q-points): 3.8 min on 16 vCPUs (AMD EPYC).", "Together these used 29 vCPU-hours."]}}